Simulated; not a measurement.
{"formula": "Cs2ReClF5", "space_group": "I4mm", "property": "effective masses", "method": {"name": "r²SCAN without spin–orbit coupling or phonons, as the bare bands' conductivity masses, averaged over each edge's carriers at 300 K", "program": "The DFT code and BoltzTraP2 26.3.1"}, "notes": ["A carrier's mass is the harmonic mean over directions.", "The distance to the next band is the least at one k-point, among the states within 0.1 eV of the edge.", "Spin–orbit coupling on its heavy atoms can change the masses markedly.", "The moments are held in their order, which a real crystal may have lost at 300 K. Another order, even of nearly the same energy, can halve or double a heavy mass.", "Values are capped at 50 mₑ. A heavier mass is only rough, and the interpolation's noise can make it far too light.", "The remaining notes are on the crystal's structure and ground state.", "With spin–orbit coupling a gap in r²SCAN is usually too narrow, so it needn't be nearer the real one than the gap without.", "The magnetic orders were compared without spin–orbit coupling, which is strong on Re, and can change which is lowest.", "r²SCAN can choose the wrong magnetic order, or give one to a crystal that really has none."], "caution": "Some of these results are doubtful; see the notes after them.", "structure": {"cell": {"a": 6.872, "c": 8.625}, "sites": [["Cs", "4b", 0, 0.5, 0], ["Re", "2a", 0, 0, 0.2428], ["Cl", "2a", 0, 0, 0.9689], ["F", "2a", 0, 0, 0.4688], ["F", "8c", 0.202, 0.202, 0.2479]], "relaxed_in": "r²SCAN", "starting_structure": "a calculated one from the Alexandria database"}, "values": {"electron_mass_mₑ": "over 50", "electron_masses_by_direction_mₑ": {"in the ab plane": "over 50", "along c": "over 50"}, "electron_density_of_states_mass_mₑ": 31, "effective_density_of_conduction_states_at_300_K_per_cm3": 4.4e+21, "distance_to_the_next_conduction_band_of_its_spin_eV": 0.0, "hole_mass_mₑ": "over 50", "hole_masses_by_direction_mₑ": {"in the ab plane": "over 50", "along c": "over 50"}, "hole_density_of_states_mass_mₑ": 22, "effective_density_of_valence_states_at_300_K_per_cm3": 2.6e+21, "distance_to_the_next_valence_band_of_its_spin_eV": 0.09}, "ground_state": {"method": "r²SCAN", "program": "dft", "energy_above_hull_meV_per_atom": 25, "magnetic_order": "antiferromagnetic"}, "notes_on_the_results": {"notes": ["Electrons: 310 mₑ in the ab plane and 110 along c, with a harmonic mean of 190. Their density-of-states mass, with all bands and valleys, is 31.3 mₑ. At the edge's own wavevector, the next band of its spin lies 0.02 eV higher. Among the states within 0.1 eV of the edge, that vertical distance falls to zero.", "Holes: 100 mₑ in the ab plane and 4300 along c, with a harmonic mean of 150. Their density-of-states mass, with all bands and valleys, is 22.1 mₑ. At the edge's own wavevector, the next band of its spin lies 0.18 eV lower. Among the states within 0.1 eV of the edge, that vertical distance falls to about 0.09 eV.", "The magnetic cell is twice as large as the crystal's primitive cell. That folds the bands, so the next band can be the same one, brought from another wavevector.", "The remaining notes are on the crystal's structure and ground state.", "Without a U, the gap in r²SCAN of a compound with moments on an open d shell can be several times too narrow."], "on_the_method": {"known_error": "We have no test on magnets or on bands as narrow as its electrons' and holes', whose masses depend strongly on the functional, and whose real carriers often hop as small polarons."}}, "run_times": {"this_property": ["r²SCAN single point with band energies, 5 runs (18 atoms, 96 k-points, spin-polarised): from 17 s (bands at 1 k-point) to 2.3 min (bands at 320 k-points) on 16 vCPUs, summing to 4.7 min.", "BoltzTraP2, band interpolation and Boltzmann transport (18 atoms, 12 bands, 24 irreducible k-points): 5 s on 4 vCPUs (AMD EPYC).", "Together these used 75 vCPU-minutes."]}}